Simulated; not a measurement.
{"formula": "TeS", "space_group": "P2_12_12_1", "property": "electric field gradients and quadrupole couplings", "method": {"name": "r²SCAN+rVV10", "program": "dft", "known_error": "In our tests on 74 crystals, 83 quadrupole couplings of various elements lay typically 10% from the measured ones, and within 25% four times in five, though small ones can be far off."}, "notes": ["The gradients are for atoms at rest. Vzz is the tensor's principal value of largest size. A coupling is the size of eQVzz/h, for the isotope's tabulated quadrupole moment Q (Stone, IAEA, INDC(NDS)-0833, 2021). A site's number counts its element's sites in the structure's order.", "Spin–orbit coupling is left out, which can move the gradients at and beside Te. In our tests it moved some heavy elements' by next to nothing, and Bi's in Bi₂Se₃ by over half.", "The remaining notes are on the crystal's structure and ground state.", "Without spin–orbit coupling, a narrow gap in r²SCAN+rVV10 of a compound of Sb, Te, Hg or Tl can be too wide as well as too narrow."], "values": {"sites": {"Te1": {"Vzz_1e21_V_per_m2": -102, "asymmetry": 0.2}, "Te2": {"Vzz_1e21_V_per_m2": -84.3, "asymmetry": 0.39}, "S1": {"Vzz_1e21_V_per_m2": -19.7, "asymmetry": 0.6, "Vzz_axis": "at 90° to its shortest bond (to Te)", "isotope": "33S", "quadrupole_coupling_size_MHz": 33.0, "highest_NQR_line_MHz": 17.5}, "S2": {"Vzz_1e21_V_per_m2": -20.0, "asymmetry": 0.65, "Vzz_axis": "at 89° to its shortest bond (to Te)", "isotope": "33S", "quadrupole_coupling_size_MHz": 33.5, "highest_NQR_line_MHz": 17.9}}}, "structure": {"cell": {"a": 6.625, "b": 7.472, "c": 10.434}, "sites": [["Te", "4a", 0.2208, 0.0375, 0.3925], ["Te", "4a", 0.2554, 0.3637, 0.6928], ["S", "4a", 0.0764, 0.5583, 0.552], ["S", "4a", 0.1279, 0.0796, 0.6133]], "relaxed_in": "r²SCAN+rVV10", "starting_structure": "a calculated one from the Alexandria database"}, "ground_state": {"method": "r²SCAN+rVV10", "program": "dft", "energy_above_hull_meV_per_atom": 95, "magnetic_order": "none"}, "notes_on_the_results": {"notes": ["By Löwdin's projections, S1's p orbital along the axis of Vzz holds 1.84 electrons, and the two across it 1.31 each on average; S2's p orbital along the axis of Vzz holds 1.82 electrons, and the two across it 1.29 each on average. These counts move charge from anions to cations, so they compare only between sites with like neighbours, and to about 0.03 electron. In our tests such counts followed large changes of a gradient, but not always those of about 10%.", "The remaining notes are on the crystal's structure and ground state.", "Another structure of this formula, one built by analogy with a form of TeSe, in space group P1, lies 56 meV per atom below the crystal."]}, "run_times": {"this_property": ["r²SCAN+rVV10 single point with electric field gradients (16 atoms, 90 k-points): 16 s on 16 vCPUs (AMD EPYC).", "r²SCAN+rVV10 single point (16 atoms, 90 k-points): 22 s on 16 vCPUs (AMD EPYC).", "Together these used 10 vCPU-minutes."]}}